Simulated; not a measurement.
{"formula": "Be2GeSiAs4", "space_group": "I-4", "property": "point defect", "of": {"defect": "Si on Ge's site"}, "method": {"name": "DD-RSH-CAM supercell at one k-point, with the atoms held where r²SCAN left them after a search in PBEsol, and corrected for its size", "program": "VASP 6.6.1, with our DFT code for the band gap and the permittivities, and pydefect 0.10.1 for the correction", "known_error": "This sort of defect wasn't checked systematically, but donors' levels deeper than 0.1 eV were 0.4 eV from measured ones on average, and anion vacancies' 0.2 eV."}, "notes": ["Charges from +2 to −2 were calculated, in a supercell of 48 atoms whose images lie 10.0 Å apart. There, at one mean-value k-point, away from Γ, VASP relaxed 14 defect structures with PBEsol, and then, with r²SCAN, the best at each charge that the defect held. A relaxation stops, often at its first step in the second functional, once it is predicted to gain under 4 meV more in the first or 8 meV in the second, and that gain is counted. One that runs out of steps may have up to 50 meV left. The size correction (after Kumagai and Oba) uses a static permittivity of 11.3 to 11.6 by axis.", "An electron that might trap itself beside it wasn't sought. Only the nearest neighbours are listed, so longer bonds may be left out."], "structure": {"cell": {"a": 5.367, "c": 10.745}, "sites": [["Be", "2a", 0, 0, 0], ["Be", "2c", 0, 0.5, 0.25], ["Ge", "2b", 0, 0, 0.5], ["Si", "2d", 0, 0.5, 0.75], ["As", "8g", 0.2274, 0.2441, 0.1273]], "relaxed_in": "r²SCAN", "starting_structure": "a calculated one from the Open Quantum Materials Database"}, "values": {"host_band_gap_eV": 1.29, "stable_charges": [0], "transition_levels": []}, "ground_state": {"method": "r²SCAN", "program": "our DFT code", "energy_above_hull_meV_per_atom": 0, "magnetic_order": "none"}, "notes_on_the_results": {"notes": ["VASP then ran DD-RSH-CAM on one of the defect's structures and on the perfect cell, with the atoms held. Those are the states that were stable in r²SCAN or might become so, and the hybrid hasn't tested any other charge. The valence-band top is the perfect cell's highest level, moved by r²SCAN's step from its k-point to the true top, and the gap of 1.3 eV is DD-RSH-CAM's by our DFT code. DD-RSH-CAM's share of exact exchange falls from 100% at short range to 10% at long range, which is the inverse of the crystal's electronic permittivity, and is half way between at 0.4 Å.", "The defect is neutral at every Fermi level, with no level found in the gap. No positive state was found to be stable in the gap. No negative state was found to be stable in the gap.", "Counting from the valence-band top, the study from r²SCAN's energies, in HSE06's gap of 1.3 eV, has no level in the gap.", "At a charge of 0, it has 4 As at 2.36 Å, where Ge had 4 As at 2.43 Å.", "The remaining notes are on the crystal's structure and ground state.", "At its size, the gap in r²SCAN is typically 20 to 40% too narrow, by our tests, and can be under half the real one."]}, "run_times": {"this_property": ["Our DFT code, r²SCAN DFPT permittivity and Born charges with their ground state (8 atoms, 128 k-points, 432-point k-mesh for the density and further k-points of its own for the field's response): 68 s on 16 vCPUs (AMD EPYC).", "Our DFT code, RPA@r²SCAN dielectric matrix at one q-point with its ground state (8 atoms, 4 k-points, 646 empty bands, 150 eV screening cutoff): 13 s on 16 vCPUs (AMD EPYC).", "Our DFT code, DD-RSH-CAM single point (8 atoms, 5×5×5 k-mesh): 60 s on 16 vCPUs (AMD EPYC).", "Our DFT code, DD-RSH-CAM's screened stand-in single point with band energies (8 atoms, 5×5×5 k-mesh, bands at 2 k-points): 88 s on 16 vCPUs (AMD EPYC).", "Our DFT code, r²SCAN single point (8 atoms, 75 k-points): 5 s on 4 vCPUs (AMD EPYC).", "Our DFT code, HSE06 single point with band energies (8 atoms, 5×5×5 k-mesh, bands at 2 k-points): 59 s on 16 vCPUs (AMD EPYC).", "Our DFT code, r²SCAN single point with band energies (8 atoms, 128 k-points, bands at 4 k-points): 10 s on 4 vCPUs (AMD EPYC).", "Our DFT code, r²SCAN DFPT Γ-point phonons, permittivity and Born charges with their ground state (8 atoms, 128 k-points, 432-point k-mesh for the density and further k-points of its own for the field's response): 75 s on 16 vCPUs (AMD EPYC).", "pydefect, finite-size charge corrections, 11 runs: 2 s each on 4 vCPUs (AMD EPYC), summing to 22 s.", "Its runs, timed or not, include those on the perfect crystal, and the semilocal search for the defect's structures."]}}